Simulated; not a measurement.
{"formula": "InBr", "space_group": "Cmcm", "property": "relaxed structure and ground state", "method": {"name": "PBE0", "program": "dft", "in_general": "The crystal is relaxed with density functional theory in a plane-wave PAW code, using PBE0, a hybrid functional with a quarter of exact exchange, with spin. DFT starts from a learned potential's guess (PET-MAD or PET-OMat) where that lies near the starting structure, and from the starting structure too where the guess goes far. A few collinear magnetic orders are tried wherever a moment survives, and the relaxation keeps the starting symmetry unless such an order lowers it. All this is at 0 K, for perfectly ordered crystals, without zero-point energy, spin–orbit coupling, a Hubbard U or long-range dispersion forces. Here r²SCAN relaxes each crystal first and searches its magnetic orders. PBE0 then relaxes it again on a coarser k-mesh, and its energy is corrected to the usual mesh by the change that r²SCAN shows between the two. In HSE06, where we tested it, that leaves an error of about 2 meV per atom in an insulator, and up to 20 in a metal. Where both functionals give a crystal no moments and a gap of over 0.15 eV, and r²SCAN shows that the coarser mesh displaces its structure, that is corrected in the same way."}, "values": {"volume_Å3_per_atom": 33.87, "density_g_per_cm3": 4.77, "formation_energy_eV_per_atom": -0.744, "band_gap_eV": 2.35, "least_direct_gap_eV": 2.61, "magnetic_order": "none"}, "structure": {"cell": {"a": 4.591, "b": 12.651, "c": 4.666}, "sites": [["In", "4c", 0, 0.1123, 0.25], ["Br", "4c", 0, 0.35, 0.25]], "relaxed_in": "PBE0", "starting_structure": "a measured one from the Crystallography Open Database", "before_relaxation": {"space_group": "Cmcm", "cell": {"a": 4.46, "b": 12.39, "c": 4.73}, "sites": [["In", "4c", 0, 0.114, 0.25], ["Br", "4c", 0, 0.34, 0.25]]}}, "measured": ["Measured at an unlisted temperature: a = 4.460 Å, b = 12.390 Å and c = 4.730 Å (Wyckoff, Crystal Structures, volume 1, 1963; COD 9008982). The relaxed volume is 3.7% larger. In the measured cell, the relaxed fractional coordinates put every atom within 0.13 Å of its measured place."], "notes_on_the_results": {"notes": ["Relaxed InBr: space group Cmcm, 4 atoms in the primitive cell, 33.87 Å³ per atom, 4.77 g/cm³", "Neighbours: In has 5 Br (1 at 3.01 and 4 at 3.31 Å) and 2 In at 3.68 Å. Br has 5 In (1 at 3.01 and 4 at 3.31 Å).", "The strongest bonds, judged by their lengths, form layers, and the shortest contact between those is In–In at 3.68 Å.", "Formation energy: −0.744 eV per atom, from tetragonal In (space group I4/mmm) and solid Br₂ (space group Cmce).", "Magnetism: no moments.", "r²SCAN had relaxed the crystal to 32.54 Å³ per atom.", "Band gap (PBE0): 2.35 eV, indirect, from a point near k = (0.53, 0.08, 0) to a point near k = (0, 1, 0.36). The least direct gap is 2.61 eV, at a point near k = (0, 1, 0.36). On this structure r²SCAN's gap is 1.54 eV, and its least direct gap is 1.76 eV. Here k is in the reciprocal axes of the conventional cell."]}, "run_times": {"this_calculation": ["r²SCAN single point, 3 runs (4 atoms): from 2 s (36 k-points) to 10 s (64 k-points, spin-polarised) on 4 vCPUs, summing to 17 s.", "r²SCAN relaxation, 2 runs (4 atoms): 16 s (288 k-points, 5 steps) and 23 s (64 k-points, 8 steps) on 4 vCPUs.", "PBE0 relaxation (4 atoms, 36 k-points, 7 steps): 61 s on 16 vCPUs (AMD EPYC).", "r²SCAN single point with band energies, 4 runs (4 atoms, 75 k-points): from 2 s (bands at 11 k-points) to 5 s (bands at 100 k-points) on 4 vCPUs (AMD EPYC), summing to 12 s.", "PBE0 single point with band energies (4 atoms, 75 k-points, bands at 4 k-points): 16 s on 16 vCPUs (AMD EPYC).", "Together these used 25 vCPU-minutes."]}}